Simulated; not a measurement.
{"formula": "GaSiAsSe", "space_group": "P3m1", "property": "Bader charges", "method": {"name": "r²SCAN+rVV10, with Bader's analysis of the density", "program": "our DFT code", "known_error": "In our tests on over 100 crystals, our DFT code's and VASP's mean charges of an element differed by 0.01 e in the median, and by about 0.3 e at most, in perchlorates, where our DFT code's match a calculation with all the electrons."}, "notes": ["A Bader charge is not an oxidation state: in a salt it's usually smaller, and in an alloy it also counts how the atoms share the space.", "Our own script averages the atoms' charges, and gives any maximum of the density on a bond between two like atoms of a non-metal or metalloid to those atoms."], "caution": "The crystal's structure or ground state is in some doubt; see the notes after the results.", "values": {"mean_charges_e": {"Ga": 0.78, "Si": 0.77, "As": -0.81, "Se": -0.73}, "mean_basin_volumes_Å3": {"Ga": 16.0, "Si": 16.9, "As": 30.9, "Se": 31.3}}, "structure": {"cell": {"a": 3.72, "c": 7.941}, "sites": [["Ga", "1a", 0, 0, 0], ["Si", "1a", 0, 0, 0.2999], ["As", "1b", "1/3", "2/3", 0.4336], ["Se", "1c", "2/3", "1/3", 0.8538]], "relaxed_in": "r²SCAN+rVV10", "starting_structure": "a calculated one from the Alexandria database"}, "ground_state": {"method": "r²SCAN+rVV10", "program": "our DFT code", "energy_above_hull_meV_per_atom": 39, "magnetic_order": "none"}, "notes_on_the_results": {"notes": ["The remaining notes are on the crystal's structure and ground state.", "At its size, the gap in r²SCAN+rVV10 is typically 20 to 40% too narrow, by our tests, and can be under half the real one."]}, "run_times": {"this_property": ["Our DFT code, r²SCAN+rVV10 single point with Bader charges (4 atoms, 500 k-points): 10 s on 4 vCPUs (AMD EPYC)."]}}